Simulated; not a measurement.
{"formula": "Mg3HgTe4", "space_group": "P-43m", "property": "Bader charges", "method": {"name": "r²SCAN+rVV10, with Bader's analysis of the density", "program": "our DFT code", "known_error": "In our tests on over 100 crystals, our DFT code's and VASP's mean charges of an element differed by 0.01 e in the median, and by about 0.3 e at most, in perchlorates, where our DFT code's match a calculation with all the electrons."}, "notes": ["A Bader charge is not an oxidation state: in a salt it's usually smaller, and in an alloy it also counts how the atoms share the space.", "Our own script averages the atoms' charges, and gives any maximum of the density on a bond between two like atoms of a non-metal or metalloid to those atoms.", "The values leave out spin–orbit coupling.", "The remaining notes are on the crystal's structure and ground state.", "The gap in r²SCAN+rVV10 is typically 20 to 30% too narrow, by our tests.", "With spin–orbit coupling a gap in r²SCAN+rVV10 is usually too narrow, so it needn't be nearer the real one than the gap without."], "structure": {"cell": {"a": 6.46}, "sites": [["Mg", "3c", 0, 0.5, 0.5], ["Hg", "1a", 0, 0, 0], ["Te", "4e", 0.2538, 0.2538, 0.2538]], "relaxed_in": "r²SCAN+rVV10", "starting_structure": "a calculated one, made by putting other elements into a structure from the Materials Project or the Crystallography Open Database and relaxing it with the learned potential PET-OMat"}, "values": {"mean_charges_e": {"Mg": 1.6, "Hg": 0.2, "Te": -1.25}, "mean_basin_volumes_Å3": {"Mg": 7.6, "Hg": 29.7, "Te": 54.3}}, "ground_state": {"method": "r²SCAN+rVV10", "program": "our DFT code", "energy_above_hull_meV_per_atom": 10, "magnetic_order": "none"}, "run_times": {"this_property": ["Our DFT code, r²SCAN+rVV10 single point with Bader charges (8 atoms, 128 k-points): 22 s on 4 vCPUs (Intel Xeon)."]}}